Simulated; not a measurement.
{"formula": "Ni2HfSn", "space_group": "P6_3/mmc", "property": "Bader charges", "method": {"name": "r²SCAN, with Bader's analysis of the density", "program": "our DFT code", "known_error": "In our tests on over 100 crystals, our DFT code's and VASP's mean charges of an element differed by 0.01 e in the median, and by about 0.3 e at most, in perchlorates, where our DFT code's match a calculation with all the electrons."}, "notes": ["A Bader charge is not an oxidation state: in a salt it's usually smaller, and in an alloy it also counts how the atoms share the space.", "Our own script averages the atoms' charges, and gives any maximum of the density on a bond between two like atoms of a non-metal or metalloid to those atoms.", "Electrons between the atoms, as in an electride, count as an atom's unless the density has a maximum there.", "The values leave out spin–orbit coupling."], "structure": {"cell": {"a": 4.228, "c": 8.051}, "sites": [["Ni", "4f", "1/3", "2/3", 0.5915], ["Hf", "2c", "1/3", "2/3", 0.25], ["Sn", "2a", 0, 0, 0]], "relaxed_in": "r²SCAN", "starting_structure": "a calculated one from the Open Quantum Materials Database"}, "values": {"mean_charges_e": {"Ni": -0.82, "Hf": 1.66, "Sn": -0.03}, "mean_basin_volumes_Å3": {"Ni": 14.7, "Hf": 13.8, "Sn": 19.2}}, "ground_state": {"method": "r²SCAN", "program": "our DFT code", "energy_above_hull_meV_per_atom": 46, "magnetic_order": "none"}, "notes_on_the_results": {"notes": ["The remaining notes are on the crystal's structure and ground state.", "An estimate puts this formula's other structure higher. It rests on a stored DFT result in VASP's r²SCAN, shifted by a fit to the scale of our DFT code's r²SCAN. Only the shift depends on a structure that a learned potential relaxed."]}, "run_times": {"this_property": ["Our DFT code, r²SCAN single point with Bader charges (8 atoms, 864 k-points): 58 s on 4 vCPUs (Intel Xeon)."]}}